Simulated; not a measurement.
{"formula": "Hf3Pd2Si3", "space_group": "Cmcm", "property": "electric field gradients and quadrupole couplings", "method": {"name": "r²SCAN", "program": "our DFT code", "known_error": "In our tests on 74 crystals, 83 quadrupole couplings of various elements lay typically 10% from the measured ones, and within 25% four times in five, though small ones can be far off."}, "notes": ["The gradients are for atoms at rest. Vzz is the tensor's principal value of largest size. A coupling is the size of eQVzz/h, for the isotope's tabulated quadrupole moment Q (Stone, IAEA, INDC(NDS)-0833, 2021). A site's number counts its element's sites in the structure's order.", "Spin–orbit coupling is left out, which can move the gradients at and beside Hf. In our tests it moved some heavy elements' by next to nothing, and Bi's in Bi₂Se₃ by over half.", "The gradient at Pd is what is left of large parts that cancel. In our repeats of gradients over 0.3 × 10²¹ V/m² that passed our other checks, our DFT code's and VASP's sizes differed by over a quarter at 3 of 36 sites of Pd and 12 of 55 of Pt."], "caution": "Some of these results are doubtful; see the notes after them.", "structure": {"cell": {"a": 3.892, "b": 10.368, "c": 13.006}, "sites": [["Hf", "4c", 0, 0.1356, 0.25], ["Hf", "8f", 0, 0.4347, 0.1218], ["Pd", "8f", 0, 0.2764, 0.5849], ["Si", "4c", 0, 0.8447, 0.25], ["Si", "8f", 0, 0.0989, 0.042]], "relaxed_in": "r²SCAN", "starting_structure": "a calculated one from the Open Quantum Materials Database"}, "values": {"sites": {"Hf1": {"Vzz_1e21_V_per_m2": -9.64, "asymmetry": 0.03, "Vzz_axis": "along c (towards a neighbouring Si)", "isotope": "177Hf", "quadrupole_coupling_size_MHz": 786, "highest_NQR_line_MHz": 168}, "Hf2": {"Vzz_1e21_V_per_m2": -5.37, "asymmetry": 0.55, "Vzz_axis": "at 46° to its shortest bond (to Si)", "isotope": "177Hf", "quadrupole_coupling_size_MHz": 438, "highest_NQR_line_MHz": 90.8}, "Pd": {"Vzz_1e21_V_per_m2": -1.97, "asymmetry": 0.45, "isotope": "105Pd", "quadrupole_coupling_size_MHz": 31.4, "highest_NQR_line_MHz": 9.1}, "Si1": {"Vzz_1e21_V_per_m2": -2.39, "asymmetry": 0.6}, "Si2": {"Vzz_1e21_V_per_m2": 1.65, "asymmetry": 0.09}}}, "ground_state": {"method": "r²SCAN", "program": "our DFT code", "energy_above_hull_meV_per_atom": 35, "magnetic_order": "none"}, "notes_on_the_results": {"notes": ["At Pd, Si1 and Si2, a coarser mesh of k-points may change the gradient by up to a quarter, or by 0.04 × 10²¹ V/m² where it is small."]}, "run_times": {"this_property": ["Our DFT code, r²SCAN single point with electric field gradients, 2 runs (16 atoms): 28 s (450 k-points) and 45 s (768 k-points) on 16 vCPUs (Intel Xeon)."]}}